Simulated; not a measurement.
{"formula": "Al2SeS2", "space_group": "I4_1md", "property": "Seebeck coefficient against doping and temperature", "of": {"carriers": "electrons"}, "method": {"name": "Boltzmann equation at a constant relaxation time, on r²SCAN's bands with spin–orbit coupling and without rVV10", "program": "The DFT code and BoltzTraP2 26.3.1", "known_error": "In our only tests with gaps over 1 eV in r²SCAN, on three oxides and TiCoSb, whose gaps reach 2.2 eV, it fell short of all 14 measured coefficients, typically by a third."}, "notes": ["BoltzTraP2 interpolated the bands from 121 k-points that symmetry leaves distinct, and misses further points near the edges by about 1 meV.", "Each mass is that of one parabolic band with as many electrons and the same conductivity or Seebeck coefficient.", "The values without an axis are for grains of all orientations side by side.", "While one sign of carrier conducts, the coefficient depends on how the relaxation time changes with energy, and not on its length. The second set of values has scattering in proportion to the density of states, which in doped crystals missed measurements by more, nearly always falling short, and sometimes had the wrong sign.", "Doping only moves the Fermi level in the static crystal's bands, which is crude at 10²¹ per cm³. Phonon drag and polarons are left out, and whether the crystal can be so doped or so heated isn't calculated.", "The remaining notes are on the crystal's structure and ground state.", "The gap in r²SCAN+rVV10 is typically 20 to 30% too narrow, by our tests."], "caution": "Some of these results are doubtful; see the notes after them.", "structure": {"cell": {"a": 6.825, "c": 10.322}, "sites": [["Al", "8b", 0, 0.2252, 0], ["Se", "4a", 0, 0, 0.6149], ["S", "8b", 0, 0.253, 0.219]], "relaxed_in": "r²SCAN+rVV10", "starting_structure": "a calculated one, made by putting other elements into a structure from the Materials Project or the Crystallography Open Database and relaxing it with the learned potential PET-OMat"}, "values": {"net_doping_per_cm3": [1e+18, 1e+19, 1e+20, 1e+21], "seebeck_coefficient_microvolt_per_K": {"300 K": [-373, -186, -56, null], "600 K": [-465, -271, -107, null], "900 K": [-525, -329, -155, null]}, "seebeck_coefficient_with_scattering_by_density_of_states_microvolt_per_K": {"300 K": [-322, -142, -29, null], "600 K": [-410, -218, -61, null], "900 K": [-462, -266, -91, null]}, "seebeck_coefficient_by_axis_microvolt_per_K": {"a": {"300 K": [-373, -186, -56, null], "600 K": [-465, -270, -107, null], "900 K": [-525, -329, -155, null]}, "c": {"300 K": [-374, -186, -56, null], "600 K": [-466, -272, -108, null], "900 K": [-525, -329, -154, null]}}, "conductivity_over_relaxation_time_1e18_per_ohm_m_s": {"300 K": [0.069, 0.69, 6.1, null], "600 K": [0.065, 0.64, 5.8, null], "900 K": [0.06, 0.59, 5.4, null]}, "conductivity_over_relaxation_time_by_axis_1e18_per_ohm_m_s": {"a": {"300 K": [0.076, 0.75, 6.6, null], "600 K": [0.071, 0.7, 6.3, null], "900 K": [0.065, 0.65, 5.9, null]}, "c": {"300 K": [0.057, 0.56, 5.0, null], "600 K": [0.053, 0.53, 4.8, null], "900 K": [0.049, 0.49, 4.5, null]}}, "fermi_level_above_the_conduction_band_bottom_eV": {"300 K": [-0.05, 0.03, 0.18, null], "600 K": [-0.15, -0.02, 0.17, null], "900 K": [-0.28, -0.09, 0.14, null]}, "conductivity_mass_in_electron_masses": {"300 K": [0.41, 0.41, 0.46, null], "600 K": [0.43, 0.44, 0.48, null], "900 K": [0.47, 0.48, 0.52, null]}, "seebeck_mass_in_electron_masses": {"300 K": [0.39, 0.39, 0.41, null], "600 K": [0.4, 0.4, 0.42, null], "900 K": [0.42, 0.43, 0.46, null]}, "highest_power_factor_over_relaxation_time_1e10_W_per_m_K2_s": {"300 K": 2.5, "600 K": 9.9, "900 K": 17}, "doping_at_that_power_factor_per_cm3": {"300 K": 6e+20, "600 K": 7e+20, "900 K": 9e+20}, "seebeck_coefficient_at_that_power_factor_microvolt_per_K": {"300 K": -31, "600 K": -59, "900 K": -77}, "with_a_coefficient_of_at_least_100_microvolt_per_K": {"highest_power_factor_over_relaxation_time_1e10_W_per_m_K2_s": {"300 K": 2.5, "600 K": 6.9, "900 K": 15}, "doping_at_that_power_factor_per_cm3": {"300 K": 2e+19, "600 K": 6e+19, "900 K": 3e+20}, "seebeck_coefficient_at_that_power_factor_microvolt_per_K": {"300 K": -137, "600 K": -134, "900 K": -101}}, "gap_of_these_bands_eV": 3.3}, "ground_state": {"method": "r²SCAN+rVV10", "program": "dft", "energy_above_hull_meV_per_atom": 20, "magnetic_order": "none"}, "notes_on_the_results": {"notes": ["The bands have a gap of 3.30 eV, against a gap of 3.33 eV without spin–orbit coupling.", "Within 0.3 eV of their bottom, the conduction bands have minima at Γ (one valley).", "A null Seebeck coefficient at one doping is where the Fermi level would lie over 0.5 eV beyond the gap, which wasn't calculated.", "The highest power factor is sought among the dopings of 10¹⁷ to 10²¹ per cm³ that give the coefficient the carriers' own sign, and leave the Fermi level within 0.5 eV of the gap. At 300 and 600 K it is still rising at one of those limits. At 300, 600 and 900 K its coefficient is under 100 μV/K in size, so the carriers' own conduction of heat would leave a poor thermoelectric."]}, "run_times": {"this_property": ["r²SCAN single point, 2 runs (10 atoms): 13 s (75 k-points) and 13 s (200 k-points) on 4 vCPUs (AMD EPYC).", "r²SCAN single point with band energies, 2 runs (10 atoms, 75 k-points): 13 s (bands at 35 k-points) and 13 s (bands at 10 k-points) on 4 vCPUs (AMD EPYC).", "r²SCAN+SOC single point with band energies, 3 runs (10 atoms, 75 k-points): from 9 s (bands at 22 k-points) to 22 s (bands at 112 k-points) on 16 vCPUs, summing to 42 s.", "BoltzTraP2, band interpolation and Boltzmann transport (10 atoms, 20 bands, 121 irreducible k-points): 7 s on 4 vCPUs (Intel Xeon).", "BoltzTraP2, band interpolation and search for valleys (10 atoms, 20 bands, 121 irreducible k-points): 2 s on 4 vCPUs (Intel Xeon).", "Together these used 15 vCPU-minutes."]}}